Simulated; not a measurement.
{"formula": "HgMnAl4Se8", "space_group": "P-4", "property": "Bader charges", "method": {"name": "r²SCAN+rVV10, with Bader's analysis of the density", "program": "our DFT code", "known_error": "In our tests on over 100 crystals, our DFT code's and VASP's mean charges of an element differed by 0.01 e in the median, and by about 0.3 e at most, in perchlorates, where our DFT code's match a calculation with all the electrons."}, "notes": ["Sites are numbered by element in the order of the structure's list, and are given only where an element's atoms differ by 0.05 e or more.", "A Bader charge is not an oxidation state: in a salt it's usually smaller, and in an alloy it also counts how the atoms share the space.", "Our own script averages the atoms' charges, and gives any maximum of the density on a bond between two like atoms of a non-metal or metalloid to those atoms.", "The values leave out spin–orbit coupling.", "The remaining notes are on the crystal's structure and ground state.", "Without a U, the gap in r²SCAN+rVV10 of a compound with moments on an open d shell can be several times too narrow.", "r²SCAN+rVV10 can choose the wrong magnetic order, or give one to a crystal that really has none."], "values": {"mean_charges_e": {"Hg": 0.43, "Mn": 1.14, "Al": 2.22, "Se": -1.31}, "charges_of_unlike_sites_e": {"Se1": -1.4, "Se2": -1.22}, "mean_basin_volumes_Å3": {"Hg": 25.5, "Mn": 15.3, "Al": 6.3, "Se": 35.7}}, "structure": {"cell": {"a": 5.721, "c": 10.741}, "sites": [["Hg", "1a", 0, 0, 0], ["Mn", "1d", 0.5, 0.5, 0.5], ["Al", "1b", 0, 0, 0.5], ["Al", "1c", 0.5, 0.5, 0], ["Al", "2g", 0, 0.5, 0.2516], ["Se", "4h", 0.2357, 0.2411, 0.6322], ["Se", "4h", 0.2632, 0.7241, 0.8597]], "relaxed_in": "r²SCAN+rVV10", "starting_structure": "a calculated one, made by putting other elements into a structure from the Materials Project or the Crystallography Open Database and relaxing it with the learned potential PET-OMat"}, "ground_state": {"method": "r²SCAN+rVV10", "program": "our DFT code", "energy_above_hull_meV_per_atom": 1, "magnetic_order": "antiferromagnetic"}, "run_times": {"this_property": ["Our DFT code, r²SCAN+rVV10 single point with Bader charges (28 atoms, 64 k-points, spin-polarised): 1.8 min on 16 vCPUs (Intel Xeon)."]}}